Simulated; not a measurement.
{"formula": "C12H14Cl2N4Pd2", "space_group": "P2_1/c", "property": "electric field gradients and quadrupole couplings", "method": {"name": "r²SCAN+rVV10", "program": "dft", "known_error": "In our tests on 74 crystals, 83 quadrupole couplings of various elements lay typically 10% from the measured ones, and within 25% four times in five, though small ones can be far off."}, "notes": ["The gradients are for atoms at rest. Vzz is the tensor's principal value of largest size. A coupling is the size of eQVzz/h, for the isotope's tabulated quadrupole moment Q (Stone, IAEA, INDC(NDS)-0833, 2021). A site's number counts its element's sites in the structure's order.", "Our tests had no ²H, and no ¹⁴N in a molecule. Where water or a CH₃, NH₃ or NH₄ group turns, a measured coupling is an average, and can be far smaller."], "caution": "The crystal's structure or ground state is in some doubt; see the notes after the results.", "structure": {"cell": {"a": 4.361, "b": 17.087, "c": 9.237, "beta": 94.76}, "sites": [["Pd", "4e", 0.1647, 0.1294, 0.4313], ["C", "4e", 0.2826, 0.0118, 0.6439], ["C", "4e", 0.2672, 0.5849, 0.6758], ["C", "4e", 0.3642, 0.0897, 0.6135], ["C", "4e", 0.3413, 0.5073, 0.651], ["C", "4e", 0.4106, 0.6255, 0.7942], ["C", "4e", 0.4334, 0.5298, 0.2592], ["N", "4e", 0.0511, 0.5224, 0.0536], ["N", "4e", 0.4113, 0.2321, 0.4521], ["H", "4e", 0.0936, 0.6144, 0.6043], ["H", "4e", 0.2236, 0.0251, 0.0623], ["H", "4e", 0.3546, 0.2368, 0.0407], ["H", "4e", 0.3606, 0.2348, 0.8616], ["H", "4e", 0.3352, 0.6849, 0.8122], ["H", "4e", 0.3689, 0.5896, 0.2794], ["H", "4e", 0.3573, 0.7224, 0.0387], ["Cl", "4e", 0.015, 0.688, 0.3046]], "relaxed_in": "r²SCAN+rVV10", "starting_structure": "a measured one from the Crystallography Open Database"}, "values": {"sites": {"Pd": {"Vzz_1e21_V_per_m2": null}, "C1": {"Vzz_1e21_V_per_m2": -2.5, "asymmetry": 0.06}, "C2": {"Vzz_1e21_V_per_m2": 3.38, "asymmetry": 0.13}, "C3": {"Vzz_1e21_V_per_m2": 3.06, "asymmetry": 0.44}, "C4": {"Vzz_1e21_V_per_m2": 2.8, "asymmetry": 0.06}, "C5": {"Vzz_1e21_V_per_m2": 2.73, "asymmetry": 0.12}, "C6": {"Vzz_1e21_V_per_m2": 3.5, "asymmetry": 0.32}, "N1": {"Vzz_1e21_V_per_m2": -5.61, "asymmetry": 0.49, "isotope": "14N", "quadrupole_coupling_size_MHz": 2.77, "highest_NQR_line_MHz": 2.42}, "N2": {"Vzz_1e21_V_per_m2": -3.22, "asymmetry": 0.22, "isotope": "14N", "quadrupole_coupling_size_MHz": 1.59, "highest_NQR_line_MHz": 1.28}, "H1": {"Vzz_1e21_V_per_m2": 2.83, "asymmetry": 0.06, "isotope": "2H", "quadrupole_coupling_size_MHz": 0.196, "highest_NQR_line_MHz": 0.15}, "H2": {"Vzz_1e21_V_per_m2": 2.92, "asymmetry": 0.07, "isotope": "2H", "quadrupole_coupling_size_MHz": 0.202, "highest_NQR_line_MHz": 0.155}, "H3": {"Vzz_1e21_V_per_m2": 3.22, "asymmetry": 0.08, "isotope": "2H", "quadrupole_coupling_size_MHz": 0.222, "highest_NQR_line_MHz": 0.171}, "H4": {"Vzz_1e21_V_per_m2": 3.44, "asymmetry": 0.07, "isotope": "2H", "quadrupole_coupling_size_MHz": 0.238, "highest_NQR_line_MHz": 0.182}, "H5": {"Vzz_1e21_V_per_m2": 2.78, "asymmetry": 0.07, "isotope": "2H", "quadrupole_coupling_size_MHz": 0.192, "highest_NQR_line_MHz": 0.148}, "H6": {"Vzz_1e21_V_per_m2": 2.75, "asymmetry": 0.06, "isotope": "2H", "quadrupole_coupling_size_MHz": 0.19, "highest_NQR_line_MHz": 0.146}, "H7": {"Vzz_1e21_V_per_m2": 3.44, "asymmetry": 0.06, "isotope": "2H", "quadrupole_coupling_size_MHz": 0.238, "highest_NQR_line_MHz": 0.182}, "Cl": {"Vzz_1e21_V_per_m2": 9.79, "asymmetry": 0.34, "Vzz_axis": "towards a neighbouring Pd", "isotope": "35Cl", "quadrupole_coupling_size_MHz": 19.3, "highest_NQR_line_MHz": 9.86}}}, "ground_state": {"method": "r²SCAN+rVV10", "program": "dft", "energy_above_hull_meV_per_atom": 231, "magnetic_order": "none"}, "notes_on_the_results": {"notes": ["In 10²¹ V/m², Vzz comes out as +4.96 (asymmetry 0.56) at Pd. That isn't given as a value, since it's what is left of large parts that cancel, on which our codes have disagreed.", "By Löwdin's projections, Cl's p orbital along the axis of Vzz holds 1.78 electrons, and the two across it 1.93 each on average. These counts move charge from anions to cations, so they compare only between sites with like neighbours, and to about 0.03 electron. In our tests an imbalance of under 0.2 electron followed the gradient poorly.", "The remaining notes are on the crystal's structure and ground state.", "Its volume ends 5% smaller than in the measured structure from which it began. The calculation leaves out thermal and zero-point expansion.", "In our tests on crystals of molecules, so narrow a gap in r²SCAN+rVV10 was typically 25 to 40% narrower than HSE06's."]}, "run_times": {"this_property": ["r²SCAN+rVV10 single point with electric field gradients (68 atoms, 64 k-points): 51 s on 16 vCPUs (Intel Xeon).", "r²SCAN+rVV10 single point (68 atoms, 64 k-points): 61 s on 16 vCPUs (Intel Xeon).", "Together these used 30 vCPU-minutes."]}}